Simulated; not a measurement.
{"formula": "PbI2", "space_group": "P6_3mc", "property": "Bader charges", "method": {"name": "r²SCAN+rVV10, with Bader's analysis of the density", "program": "our DFT code", "known_error": "In our tests on over 100 crystals, our DFT code's and VASP's mean charges of an element differed by 0.01 e in the median, and by about 0.3 e at most, in perchlorates, where our DFT code's match a calculation with all the electrons."}, "notes": ["A Bader charge is not an oxidation state: in a salt it's usually smaller, and in an alloy it also counts how the atoms share the space.", "Our own script averages the atoms' charges, and gives any maximum of the density on a bond between two like atoms of a non-metal or metalloid to those atoms.", "The values leave out spin–orbit coupling.", "The remaining notes are on the crystal's structure and ground state.", "Without spin–orbit coupling, the gap in r²SCAN+rVV10 of a halide of Tl or Pb is typically about 10% too narrow.", "With spin–orbit coupling a gap in r²SCAN+rVV10 is usually too narrow, so it needn't be nearer the real one than the gap without."], "structure": {"cell": {"a": 4.561, "c": 28.228}, "sites": [["Pb", "2b", "1/3", "2/3", 0], ["Pb", "2b", "1/3", "2/3", 0.2498], ["I", "2a", 0, 0, 0.0667], ["I", "2a", 0, 0, 0.3164], ["I", "2b", "1/3", "2/3", 0.4334], ["I", "2b", "1/3", "2/3", 0.6831]], "relaxed_in": "r²SCAN+rVV10", "starting_structure": "a calculated one from the Materials Project"}, "values": {"mean_charges_e": {"Pb": 1.0, "I": -0.5}, "mean_basin_volumes_Å3": {"Pb": 26.8, "I": 49.7}}, "ground_state": {"method": "r²SCAN+rVV10", "program": "our DFT code", "energy_above_hull_meV_per_atom": 0, "magnetic_order": "none"}, "run_times": {"this_property": ["Our DFT code, r²SCAN+rVV10 single point with Bader charges (12 atoms, 128 k-points): 46 s on 4 vCPUs (AMD EPYC)."]}}